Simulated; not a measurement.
{"formula": "K4LiNp3O12", "space_group": "Im-3m", "property": "effective masses", "method": {"name": "r²SCAN without spin–orbit coupling or phonons, as the bare bands' conductivity masses, averaged over each edge's carriers at 300 K", "program": "The DFT code and BoltzTraP2 26.3.1"}, "notes": ["The distance to the next band is the least at one k-point, among the states within 0.1 eV of the edge.", "The moments are held in their order, which a real crystal may have lost at 300 K. Another order, even of nearly the same energy, can halve or double a heavy mass.", "Values are capped at 50 mₑ. A heavier mass is only rough, and the interpolation's noise can make it far too light.", "The calculated cell is nearly 4 copies of a smaller one. That folds the bands, so the next band can be the same one, brought from another wavevector.", "In reality an actinide's 5f bands are much changed by spin–orbit coupling and by correlation, which are left out, so the figures for any edge that is made of them are only a rough guide.", "The remaining notes are on the crystal's structure and ground state.", "A partly filled 5f shell has several states in r²SCAN, and a calculation can end in one that is up to 0.1 eV per atom above the lowest, with another gap and another ranking of the magnetic orders.", "The ground state's moments on neptunium are the spins alone, without the orbital moments that spin–orbit coupling brings. The real moments on neptunium, and their order, may be quite different, or they may vanish.", "r²SCAN puts the filled 5f levels of neptunium too high and the empty ones too low, so the real gap may be much wider than r²SCAN's, as it was by 1.5 to 2 eV in our tests of three dioxides.", "With spin–orbit coupling a gap in r²SCAN is usually too narrow, so it needn't be nearer the real one than the gap without.", "r²SCAN can choose the wrong magnetic order, or give one to a crystal that really has none."], "caution": "Some of these results are doubtful; see the notes after them.", "values": {"electron_mass_mₑ": "over 50", "electron_density_of_states_mass_mₑ": 28, "effective_density_of_conduction_states_at_300_K_per_cm3": 3.8e+21, "distance_to_the_next_conduction_band_of_its_spin_eV": 0.48, "hole_mass_mₑ": "over 50", "hole_density_of_states_mass_mₑ": 30, "effective_density_of_valence_states_at_300_K_per_cm3": 4.1e+21, "distance_to_the_next_valence_band_of_its_spin_eV": 0.73}, "structure": {"cell": {"a": 8.5}, "sites": [["K", "8c", 0.25, 0.25, 0.25], ["Li", "2a", 0, 0, 0], ["Np", "6b", 0, 0.5, 0.5], ["O", "12d", 0.25, 0, 0.5], ["O", "12e", 0.2785, 0, 0]], "relaxed_in": "r²SCAN", "starting_structure": "a calculated one from the Alexandria database"}, "ground_state": {"method": "r²SCAN", "program": "dft", "energy_above_hull_meV_per_atom": 3, "magnetic_order": "antiferromagnetic"}, "notes_on_the_results": {"notes": ["Electrons: 420 mₑ in all directions. Their density-of-states mass, with all bands and valleys, is 28.3 mₑ. At the edge's own wavevector, the next band of its spin lies 0.66 eV higher. Among the states within 0.1 eV of the edge, that vertical distance falls to about 0.48 eV.", "Holes: 540 mₑ in all directions. Their density-of-states mass, with all bands and valleys, is 30.0 mₑ. At the edge's own wavevector, the next band of its spin lies 0.83 eV lower. Among the states within 0.1 eV of the edge, that vertical distance falls to about 0.73 eV.", "The gap of these bands, 0.48 eV, is well under HSE06's, 2.96, so their edges may be other states than the real ones, or have other shapes.", "The remaining notes are on the crystal's structure and ground state.", "A distortion to a lower symmetry shifts atoms by up to 0.06 Å, which is averaged out in the structure that is given."], "on_the_method": {"known_error": "We have no test on magnets or on bands as narrow as its electrons' and holes', whose masses depend strongly on the functional, and whose real carriers often hop as small polarons."}}, "run_times": {"this_property": ["r²SCAN single point with band energies, 4 runs (20 atoms, 5×5×5 k-mesh, spin-polarised): from 32 s (bands at 40 k-points) to 83 s (bands at 320 k-points) on 16 vCPUs (Intel Xeon), summing to 3.9 min.", "BoltzTraP2, band interpolation and Boltzmann transport (20 atoms, 4 bands, 38 irreducible k-points): 2 s on 4 vCPUs (AMD EPYC).", "Together these used 63 vCPU-minutes."]}}